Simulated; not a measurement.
{"formula": "Gd3Mg2Au3Al", "space_group": "Amm2", "property": "Mössbauer parameters", "of": {"nucleus": "155Gd"}, "method": {"name": "r²SCAN", "program": "dft", "known_error": "In our tests its isomer shifts missed 17 measured ones by 0.02 mm/s on average, of a range of 0.7."}, "notes": ["The parameters are for atoms at rest. Velocities are for the γ ray of 86.5 keV. The coupling is eQVzz, for the ground level's tabulated quadrupole moment Q of +1270 mb (Stone, IAEA, INDC(NDS)-0833, 2021). A site's number counts its element's sites in the structure's order.", "The isomer shift is against a source in SmPd₃, from the density at the nucleus by a straight line that is fitted to the measured shifts of 17 sites. Thirteen of those sites are in closely related silicides, and none is in an oxide. In our tests on three metals, Vzz was 0.4 to 1.6 times the measured one.", "Spin–orbit coupling is left out, which can move the gradients at and beside Gd and Au. In our tests it moved some heavy elements' by next to nothing, and Bi's in Bi₂Se₃ by over half.", "The gradients are those of the magnetic state, whose order, uneven filling of the orbitals or slight distortion can give a site a gradient or an asymmetry that the structure's symmetry forbids.", "The remaining notes are on the crystal's structure and ground state.", "r²SCAN can choose the wrong magnetic order in a metal."], "values": {"sites": {"Gd1": {"isomer_shift_mm_per_s": 0.31, "quadrupole_coupling_mm_per_s": 3.24, "Vzz_1e21_V_per_m2": 7.37, "asymmetry": 0.57, "Vzz_axis": "along c (towards a neighbouring Au)"}, "Gd2": {"isomer_shift_mm_per_s": 0.31, "quadrupole_coupling_mm_per_s": 2.34, "Vzz_1e21_V_per_m2": 5.32, "asymmetry": 0.55, "Vzz_axis": "towards a neighbouring Au"}}, "mean_isomer_shift_mm_per_s": 0.31}, "structure": {"cell": {"a": 4.104, "b": 13.126, "c": 7.503}, "sites": [["Gd", "2a", 0, 0, 0], ["Gd", "4d", 0, 0.2058, 0.3716], ["Mg", "4e", 0.5, 0.1201, 0.6985], ["Au", "2a", 0, 0, 0.5637], ["Au", "4e", 0.5, 0.1649, 0.0829], ["Al", "2b", 0.5, 0, 0.3337]], "relaxed_in": "r²SCAN", "starting_structure": "a guess, made by putting other elements into another crystal's structure, and relaxing or resizing it with learned potentials"}, "ground_state": {"method": "r²SCAN", "program": "dft", "energy_above_hull_meV_per_atom": 0, "magnetic_order": "antiferromagnetic"}, "notes_on_the_results": {"notes": ["No hyperfine field is given, since in our tests at Eu and Gd its contact part was 3 to 8 times the whole measured field."]}, "run_times": {"this_property": ["r²SCAN single point with electric field gradients, 2 runs (18 atoms, spin-polarised): 46 s (240 k-points) and 94 s (576 k-points) on 16 vCPUs (AMD EPYC)."]}}